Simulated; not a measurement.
{"what": "The passage of one NH₃ molecule from the gas through monolayer h-BN with a 13-atom hole (the three rings about one B) whose 9 rim atoms each carry one H.", "series": ["Gases through monolayer h-BN with a 13-atom hole (the three rings about one B) whose 9 rim atoms each carry one H (the gas changes)", "NH₃ through openings in monolayer h-BN (the opening changes)"], "method": "Plane-wave PAW DFT in VASP 6.6.1, with Gaussian smearing of 0.01 eV, and a correction of the energy for the cell's dipole. Structures, and every value that names no other method, are from r²SCAN+rVV10 on Γ alone, at its own lattice constant. Structures, paths and vibrations are on quicker settings (450 eV, coarser grids and softer datasets), and the values under energies are single points at 500 eV. At each minimum and top the next lower total moment was tried too. So was the next higher, if the free guest and the empty sheet have that much, if moments were opposed, or if the gap for turning a spin was under 1.2 eV. Where a low-lying state had two or more unpaired electrons on separate atoms, one start with those opposed was tried as well. The values of HSE06+D3(BJ), rev-vdW-DF2, RPBE+D3(0) are single points at those structures, from r²SCAN+rVV10's lowest spin state and any of another total within 0.4 eV, and not their own minima or saddles. D3 is added by the library dftd3, with no three-body term. The periodic cell is neutral, with one guest, and the sheet free-standing, with no substrate or field. Spin is collinear, with no spin–orbit coupling. Energies are static, with no zero-point or thermal terms, except where they say so.", "search": "The learned potential PET-MAD-S 1.6 proposed the structures. It relaxed the gas from 36 random places and turns within the sheet, each at a fixed height and within 4.0 Å of the defect's middle, and from ten above it. From 2 of the lowest of those in which the gas and the sheet stayed whole, it pulled the gas out to both sides, which gave 2 whole ways through. r²SCAN+rVV10 followed the lowest from end to end, by our own optimiser: each image was relaxed across the path, with a spring to its proposed place, and the saddles of any highest humps were then converged with no spring. A saddle's order was tested only in the gas's own vibrations. Minima were relaxed in r²SCAN+rVV10 with every atom free and the cell fixed. No way was tried on which the gas comes out in pieces or changes atoms with the sheet, and reactions weren't searched for, so a lower route or minimum may exist.", "lab_check": "This kind missed four of its five marks against measurements, in r²SCAN+rVV10, one of them only for want of two rates. The barriers out of bilayer silica's cage for Ar, Kr and Xe are 1% under, 11% over and 22% over those that we infer from release temperatures on Ru (Zhong et al., Adv. Funct. Mater. 29, 1806583), so their rise from Ar to Xe is 57% too steep. Ten wells on graphene are 19% deeper in all than values scaled from graphite's, and neon's twice as deep. Three wells' heights are within 4%. Of twelve measured limits on rates through perfect sheets, ten are met, and for two we have no rate. We found no measured barrier for a known vacancy, boundary or hole, so those are unchecked.", "known_errors": "The search can miss a lower path or minimum. Eight random cases were searched again, harder and from another seed: seven gave the same within 2 meV, and one a top 16% higher. In cells 1.8 times as large, three cases on graphene and h-BN had tops and wells within 7%. The other functionals are at the main one's lattice constant, so part of their spread is strain. In graphene and h-BN, RPBE gains about 0.8 eV for each Å by which the sheet's bonds lengthen in all, which can be most of a low barrier, and rev-vdW-DF2 a third of that. On the chalcogenides that turns the relaxations' noise into up to 0.01 eV, or all of helium's well. ", "definitions": "Energies count from the free, relaxed gas and the empty sheet, unless they say otherwise. The path runs from above the sheet to below it. A height is that of the gas's centre of mass over the sheet's middle plane, as that lies about the opening. A well is a minimum in which the gas is whole, and none of its atoms lies within 1.2 times their covalent radii's sum of one of the sheet's. A minimum that fails that test counts as bonded, but for a noble gas's. The energy that is simply called the well's is that of the lowest before the path's first hump, or where the faces are alike, of any deeper one after its last, whose mirror image would come first. One within the opening is any between the first and last humps, and can lie outside the sheet. The contacts are the shortest, and the tightest for the atoms' covalent radii, and needn't be whole shells. An element's widening is the mean move, away from the gas and within the sheet's plane, of its atom that is nearest to the gas and any up to 0.3 Å further. A tilt is the angle of the line from its N to the mean of its H from the upward normal.", "empty_sheet": {"cell": "B41N42H9", "lattice_constant_A": 2.498, "faces_are_alike": true, "widest_straight_channel_radius_to_the_nuclei_A": 2.93, "buckling_A": 0.76, "cell_moment_muB": 0, "gap_between_the_cells_levels_at_Γ_eV": {"r²SCAN+rVV10": 5.05, "HSE06+D3(BJ)": 5.57}, "about": "This is the lowest form that was found from starts near the plain cut. One whose atoms have hopped to other sites could be lower.", "largest_move_as_the_opening_relaxed_A": 0.74}, "free_gas": {"bonds_A": ["N–H 1.015", "N–H 1.015", "N–H 1.015"], "moment_muB": 0}, "outcome": "In r²SCAN+rVV10 the top lies under the free gas, so it's a barrier only to a molecule that has settled in a well.", "energies": {"top_over_the_free_gas_eV": {"r²SCAN+rVV10": -0.285, "HSE06+D3(BJ)": -0.252, "rev-vdW-DF2": -0.247, "RPBE+D3(0)": -0.294}, "well_over_the_free_gas_eV": {"r²SCAN+rVV10": -0.32, "HSE06+D3(BJ)": -0.31, "rev-vdW-DF2": -0.3, "RPBE+D3(0)": -0.32}, "top_over_the_well_eV": {"r²SCAN+rVV10": 0.037, "HSE06+D3(BJ)": 0.056, "rev-vdW-DF2": 0.048, "RPBE+D3(0)": 0.022}}, "agreement": {"top_over_the_free_gas": "The 4 functionals span 0.047 eV (16% of r²SCAN+rVV10's value), and agree on the sign.", "well_over_the_free_gas": "The 4 functionals span 0.020 eV (6% of r²SCAN+rVV10's value), and agree on the sign."}, "the_gas's_vibrations_per_cm": {"about": "Harmonic, with the sheet held still, and negative where imaginary. Those under about 100 are within the noise.", "free": [1038, 1662, 1664, 3454, 3580, 3582], "at_the_top": [26, 99, 101, 135, 247, 1042, 1649, 1654, 3439, 3562, 3565], "along_the_path": -84}, "what_zero_point_energy_would_add_to_the_top_eV": 0.035, "well_before_the_top": {"height_A": 1.73, "from_the_axis_A": 0.87, "tilt_degrees": 15, "own_bonds_A": ["N–H 1.016", "N–H 1.017", "N–H 1.016"], "closest_contacts_A": ["N to H 2.49", "N to H 2.49", "H to H 2.44", "H to H 2.45"], "bader_charge_e": 0.01, "largest_move_of_a_sheet_atom_A": 0.85, "cell_moment_muB": 0, "gap_between_the_cells_levels_at_Γ_eV": {"r²SCAN+rVV10": 4.94, "HSE06+D3(BJ)": 5.44}}, "top_of_the_path": {"height_A": 0.02, "from_the_axis_A": 0.43, "tilt_degrees": 89, "own_bonds_A": ["N–H 1.017", "N–H 1.016", "N–H 1.016"], "closest_contacts_A": ["N to H 2.41", "N to H 2.59", "H to H 2.26"], "bader_charge_e": 0.02, "widening_A": {"H": -0.01}, "largest_move_of_a_sheet_atom_A": 0.85, "cell_moment_muB": 0, "gap_between_the_cells_levels_at_Γ_eV": {"r²SCAN+rVV10": 4.85, "HSE06+D3(BJ)": 5.38}, "energy_of_deforming_the_sheet_alone_eV": 0.02}, "path": {"about": "In r²SCAN+rVV10 on the quicker settings, with the smearing's entropy. Here energies count from the first image, in which the gas is already near the sheet, at about -0.08 eV from the free gas. The images include the saddles that were climbed. The others are only roughly relaxed, on springs, and can lie a few per cent over those. Of two humps that mirror each other only one was climbed.", "images_height_A": [4.03, 3.5, 2.96, 2.42, 1.91, 1.52, 1.2, 0.85, 0.48, 0.26, 0.02, -0.38, -0.57, -1.01, -1.42, -1.69, -2.06, -2.43, -2.96, -3.5, -4.03], "images_eV": [0.0, -0.05, -0.13, -0.2, -0.23, -0.23, -0.21, -0.22, -0.22, -0.21, -0.2, -0.2, -0.23, -0.22, -0.21, -0.22, -0.22, -0.2, -0.14, -0.07, -0.01], "images_tilt_degrees": [14, 14, 13, 15, 17, 31, 50, 72, 72, 68, 89, 86, 88, 101, 115, 149, 170, 178, 178, 178, 180], "saddles": [{"height_A": 0.02, "eV": -0.2}]}, "structures": {"about": "Cartesian positions in Å, from r²SCAN+rVV10, of the guest and then of 30 of the sheet's atoms about its way.", "cell": [[14.99, 8.654, 0.0], [-14.99, 8.654, 0.0], [0.0, 0.0, 14.0]], "empty": ["B 3.76 -2.17 0.02", "N 3.79 -0.75 -0.03", "B 5.00 0.00 -0.08", "B -3.77 2.18 -0.01", "N -3.75 3.60 -0.10", "B -2.50 4.33 -0.18", "N -1.25 3.66 -0.31", "B 0.00 4.35 -0.30", "N 1.25 3.67 -0.37", "B 3.78 2.18 -0.23", "N 5.00 1.45 -0.14", "B 2.50 4.34 -0.27", "N 3.76 3.61 -0.23", "B -2.51 -4.33 0.29", "B 0.00 -4.37 0.26", "N 2.54 -2.91 0.09", "B -3.77 -2.17 0.31", "N -2.55 -2.91 0.39", "B -5.00 0.00 0.18", "N -3.80 -0.75 0.32", "N -4.99 1.45 0.08", "H -1.68 -2.41 0.45", "H -2.93 -0.25 0.37", "H -2.74 1.58 -0.01", "H -1.25 2.66 -0.36", "H 1.25 2.66 -0.43", "H 2.75 1.58 -0.31", "H 2.92 -0.24 -0.04", "H 1.67 -2.40 0.10", "H 0.00 -3.17 0.36"], "well_before_the_top": ["N -0.01 0.89 1.65", "H 0.79 0.34 1.94", "H -0.03 1.69 2.27", "H -0.83 0.34 1.88", "B 3.76 -2.17 -0.11", "N 3.79 -0.75 -0.07", "B 5.00 0.00 0.02", "B -3.77 2.18 0.10", "N -3.75 3.60 0.16", "B -2.49 4.33 0.23", "N -1.24 3.66 0.33", "B 0.00 4.35 0.31", "N 1.24 3.66 0.36", "B 3.78 2.18 0.20", "N 5.00 1.45 0.10", "B 2.49 4.33 0.26", "N 3.75 3.61 0.22", "B -2.50 -4.33 -0.25", "B 0.00 -4.37 -0.29", "N 2.55 -2.91 -0.20", "B -3.77 -2.17 -0.24", "N -2.55 -2.91 -0.32", "B -5.00 0.00 -0.10", "N -3.79 -0.75 -0.23", "N -4.99 1.45 -0.01", "H -1.68 -2.41 -0.40", "H -2.92 -0.24 -0.29", "H -2.74 1.58 0.14", "H -1.22 2.65 0.37", "H 1.22 2.65 0.40", "H 2.74 1.58 0.28", "H 2.92 -0.24 -0.11", "H 1.67 -2.40 -0.25", "H 0.00 -3.18 -0.39"], "top_of_the_path": ["N -0.19 0.46 0.03", "H -0.43 0.05 -0.87", "H 0.76 0.15 0.23", "H -0.79 0.04 0.73", "B 3.77 -2.18 0.38", "N 3.81 -0.76 0.47", "B 5.01 0.00 0.33", "B -3.78 2.19 -0.31", "N -3.76 3.60 -0.20", "B -2.49 4.32 -0.14", "N -1.24 3.65 -0.10", "B 0.00 4.34 -0.03", "N 1.24 3.65 0.03", "B 3.78 2.18 0.27", "N 5.01 1.45 0.27", "B 2.49 4.32 0.08", "N 3.75 3.60 0.15", "B -2.50 -4.32 -0.17", "B 0.00 -4.35 0.04", "N 2.55 -2.91 0.40", "B -3.77 -2.17 -0.31", "N -2.55 -2.91 -0.31", "B -5.01 0.00 -0.30", "N -3.80 -0.75 -0.40", "N -5.01 1.45 -0.28", "H -1.67 -2.41 -0.36", "H -2.94 -0.24 -0.48", "H -2.75 1.60 -0.44", "H -1.20 2.64 -0.10", "H 1.20 2.64 0.03", "H 2.75 1.59 0.36", "H 2.95 -0.24 0.57", "H 1.68 -2.42 0.47", "H 0.00 -3.16 0.05"]}, "run_times": ["r²SCAN+rVV10 relaxations of the perfect sheet's unit in VASP, at eight lattice constants (2 atoms): 412 s on 8 vCPUs (AMD EPYC).", "starting structures, relaxed by the learned potential PET-MAD-S 1.6, 2 runs (92 atoms): 110 to 411 s each on 4 vCPUs (AMD EPYC).", "r²SCAN+rVV10 relaxation in VASP, with any trials of other spin states, 10 runs (92 to 96 atoms): 485 to 10,265 s each on 16 vCPUs (AMD EPYC, Intel Xeon).", "r²SCAN+rVV10 relaxation in VASP, with any trials of other spin states (4 atoms): 164 s on 8 vCPUs (AMD EPYC).", "a search for resting places and paths, by the learned potential PET-MAD-S 1.6 (96 atoms): 692 s on 8 vCPUs (Intel Xeon).", "r²SCAN+rVV10 relaxation of one image across its path, in VASP, 21 runs (96 atoms): 289 to 1,200 s each on 16 vCPUs (AMD EPYC).", "r²SCAN+rVV10 search for a saddle in VASP, with the guest's vibrations and any trials of other spin states there (96 atoms): 9,572 s on 16 vCPUs (AMD EPYC).", "single points in VASP, with any trials of other spin states, by r²SCAN+rVV10, rev-vdW-DF2, RPBE+D3(0), 3 runs (92 to 96 atoms): 786 to 951 s each on 16 vCPUs (AMD EPYC, Intel Xeon).", "single points in VASP, with any trials of other spin states, by r²SCAN+rVV10, HSE06+D3(BJ), 3 runs (92 to 96 atoms): 438 to 581 s each on 32 vCPUs (AMD EPYC, Intel Xeon).", "single points in VASP, with any trials of other spin states, by r²SCAN+rVV10 (92 atoms): 357 s on 16 vCPUs (AMD EPYC).", "the guest's vibrations by finite differences, in r²SCAN+rVV10, in VASP (4 atoms): 1,007 s on 8 vCPUs (AMD EPYC).", "single points in VASP, with any trials of other spin states, by r²SCAN+rVV10, rev-vdW-DF2, RPBE+D3(0) (4 atoms): 209 s on 8 vCPUs (AMD EPYC).", "single points in VASP, with any trials of other spin states, by r²SCAN+rVV10, HSE06+D3(BJ) (4 atoms): 145 s on 8 vCPUs (AMD EPYC).", "single points in VASP, with any trials of other spin states, by r²SCAN+rVV10 (4 atoms): 69 s on 8 vCPUs (AMD EPYC)."]}